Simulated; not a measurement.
{"formula": "ScCrO3", "space_group": "Pnma", "property": "electric field gradients and quadrupole couplings", "method": {"name": "r²SCAN+U (U = 1 eV on Cr)", "program": "dft", "known_error": "In our tests on 74 crystals, none a known magnet or with a U, 83 quadrupole couplings lay typically 10% from the measured ones, but small ones can be far off, and in four salts with nearly degenerate d orbitals Fe's Mössbauer splittings were mostly 1.6 to 3 times too large."}, "notes": ["The gradients are for atoms at rest. Vzz is the tensor's principal value of largest size. A coupling is the size of eQVzz/h, for the isotope's tabulated quadrupole moment Q (Stone, IAEA, INDC(NDS)-0833, 2021). A site's number counts its element's sites in the structure's order.", "The gradients are those of the magnetic state, whose order, uneven filling of the orbitals or slight distortion can give a site a gradient or an asymmetry that the structure's symmetry forbids. Where it makes a site's atoms differ, the largest is given. An NQR line leaves out the hyperfine field of that order, which would split it.", "The remaining notes are on the crystal's structure and ground state.", "In our tests on oxides, the gap in r²SCAN with a U missed measured ones by 0.5 eV on average, and was about as often too wide as too narrow.", "r²SCAN+U can choose the wrong magnetic order, or give one to a crystal that really has none."], "values": {"sites": {"Sc": {"Vzz_1e21_V_per_m2": -4.77, "asymmetry": 0.71, "Vzz_axis": "towards a neighbouring O", "isotope": "45Sc", "quadrupole_coupling_size_MHz": 25.3, "highest_NQR_line_MHz": 5.14}, "Cr": {"Vzz_1e21_V_per_m2": 1.94, "asymmetry": 0.7, "isotope": "53Cr", "quadrupole_coupling_size_MHz": 7.03, "highest_NQR_line_MHz": 3.79}, "O1": {"Vzz_1e21_V_per_m2": 4.18, "asymmetry": 0.53, "isotope": "17O", "quadrupole_coupling_size_MHz": 2.58, "highest_NQR_line_MHz": 0.739}, "O2": {"Vzz_1e21_V_per_m2": 3.89, "asymmetry": 0.45, "isotope": "17O", "quadrupole_coupling_size_MHz": 2.41, "highest_NQR_line_MHz": 0.696}}}, "structure": {"cell": {"a": 5.359, "b": 7.403, "c": 5.025}, "sites": [["Sc", "4c", 0.0717, 0.25, 0.4749], ["Cr", "4a", 0, 0, 0], ["O", "4c", 0.4395, 0.25, 0.6387], ["O", "8d", 0.191, 0.57, 0.6846]], "relaxed_in": "r²SCAN+U (U = 1 eV on Cr)", "starting_structure": "a calculated one from the Materials Project"}, "ground_state": {"method": "r²SCAN+U", "program": "dft", "energy_above_hull_meV_per_atom": 23, "magnetic_order": "antiferromagnetic"}, "run_times": {"this_property": ["r²SCAN+U single point with electric field gradients (20 atoms, 200 k-points, spin-polarised): 22 s on 16 vCPUs (AMD EPYC)."]}}